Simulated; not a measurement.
{"subject": "Segregation of P to the coherent interface of Cu(111) with two sheets of h-BN", "series": ["Guests at the coherent interface of Cu(111) with two sheets of h-BN, in which the guest changes", "P at the interfaces of Cu (fcc), in which the other material or the faces that meet changes"], "method": "Plane-wave PAW r²SCAN+rVV10, at a cutoff of 510 eV, with no spin–orbit coupling, zero-point energy or entropy. The periodic cell has 132 sites and one guest for every 0.66 nm² of the interface, 8.7 Å from its images. Its size is fixed, and its second interface, whose atoms are held, is 15.4 Å away across the Cu. The learned potential PET-MAD proposed forms at the interface from 37 starts. r²SCAN+rVV10 relaxed 3 of those forms, mostly the likeliest to be lowest. The perfect crystal, in a cell of 108 sites, was searched likewise. The starts had the guest both on sites and in holes, and an atom that it replaces goes to the perfect crystal. A guest beside a vacancy wasn't tried, and a large one may lie lower there. Nor was it tried on the sites of the BN or inside that, where it may lie lower. Relaxations ran to 0.015 eV/Å, looser than the program's default, on 6 k-points with a Gaussian smearing of 0.25 eV. Each energy is a single point on 37 k-points, at a smearing of 0.15 eV, with a search for lower electronic states, extrapolated to no smearing. In those the program solves a few k-points and interpolates to the rest, which isn't its default, and the search's trials take a coarser mesh. The other cells' meshes are about as dense. The other methods are such single points on r²SCAN+rVV10's lowest structures, scaled to their own volume of Cu: rev-vdW-DF2 (480 eV, lengths × 1.0138) and RPBE+D4 (480 eV, lengths × 0.998). Neighbours are an element's atoms up to 1.25 times as far as its nearest. A segregation energy is a form's energy less that of the guest's lowest form in the perfect crystal, so a negative one means that the interface binds it. Whether the guest would dissolve or precipitate isn't tested.", "known_errors": "In our tests on 6 cases at interfaces, twice the area moved the lowest segregation energy by 0.04 eV on average (8% of the mean size, and at most 0.11 eV), and the change in the work of separation by 0.07 eV on average (8% of the mean size, and at most 0.18 eV). Harder searches on other potentials found a form over 0.05 eV lower, in the bulk or at the interface, in none of 20 random cases, and on the faces in 4 of 20. None of those tests had a compound wire or SiO2. ", "lab_check": "Too few measurements could be compared to pass or fail our segregation energies at interfaces. Against the only one, a loosely measured enthalpy at Al's interface with Al₂O₃, r²SCAN bound the guest too weakly, by 57% of the measured size.", "clean_interface": {"method": "r²SCAN+rVV10", "surface_cells_of_wire_and_partner": [1, 1], "angle_between_their_shortest_lattice_vectors_deg": 0.0, "wire_strain_percent": 0, "partner_principal_strains_percent": [0.7, 0.7], "wire_thickness_A": 15.4, "partner_thickness_A": 6.4, "wire_atoms_in_a_full_layer": 12, "wire_atoms_added_at_the_interface": 0, "wires_outer_layers": [{"atoms": 12, "spacing_from_the_partners_first_layer_A": 3.12}], "pairs_across_the_interface": {"Cu-B": {"shortest_A": 3.44}, "Cu-N": {"shortest_A": 3.13}}, "work_of_separation_J_m2": 0.53, "work_of_parting_one_layer_within_the_wire_J_m2": 3.28, "found_by": "learned potentials' searches over translations and the number of the wire's atoms, with the lowest forms relaxed in r²SCAN+rVV10. The orientation and termination were chosen, and the interface was kept sharp."}, "in_the_perfect_crystal": [{"form": "in place of Cu", "r²SCAN+rVV10": {"site_without_the_guest": {"neighbours": "12 Cu at a mean 2.52 Å", "Voronoi_volume_A3": 11.3}, "guest_to_neighbours_A": {"Cu": [2.51, 2.51, 2.51, 2.51, 2.52, 2.52, 2.52, 2.52, 2.52, 2.52, 2.52, 2.52]}, "guest_Voronoi_volume_A3": 11.3, "largest_move_of_the_host_A": 0.03, "guest_Bader_charge_e": -0.56, "guest_Hirshfeld_moment_muB": 0.0}, "rev-vdW-DF2": {"guest_Hirshfeld_moment_muB": 0.0}, "RPBE+D4": {"guest_Hirshfeld_moment_muB": 0.0}}], "at_the_interface": [{"form": "in place of Cu, 1.6 Å from the plane (the roomiest site)", "such_places_per_nm2": 18.22, "r²SCAN+rVV10": {"site_without_the_guest": {"neighbours": "9 Cu at a mean 2.51 Å, 1 N at a mean 3.13 Å and 6 B at a mean 3.85 Å", "Voronoi_volume_A3": 13.8}, "guest_to_neighbours_A": {"Cu": [2.48, 2.48, 2.49, 2.49, 2.49, 2.5, 2.5, 2.5, 2.5], "N": [3.23, 4.03, 4.03, 4.03]}, "guest_Voronoi_volume_A3": 13.7, "largest_move_of_the_host_A": 0.09, "guest_Bader_charge_e": -0.62, "guest_Hirshfeld_moment_muB": 0.0, "segregation_energy_eV": -1.03}, "rev-vdW-DF2": {"guest_Hirshfeld_moment_muB": 0.0}, "RPBE+D4": {"guest_Hirshfeld_moment_muB": 0.0}}, {"form": "in place of Cu, 3.6 Å from the plane (the tightest site)", "such_places_per_nm2": 18.22, "r²SCAN+rVV10": {"site_without_the_guest": {"neighbours": "12 Cu at a mean 2.51 Å", "Voronoi_volume_A3": 11.2}, "guest_to_neighbours_A": {"Cu": [2.45, 2.46, 2.46, 2.51, 2.51, 2.51, 2.51, 2.52, 2.52, 2.56, 2.57, 2.57]}, "guest_Voronoi_volume_A3": 11.2, "largest_move_of_the_host_A": 0.06, "guest_Bader_charge_e": -0.53, "guest_Hirshfeld_moment_muB": 0.0, "segregation_energy_eV": 0.08}}, {"form": "on a site of Cu, whose atom it has pushed into a hole, 1.6 Å from the plane", "such_places_per_nm2": 18.22, "r²SCAN+rVV10": {"site_without_the_guest": {"neighbours": "9 Cu at a mean 2.51 Å, 1 N at a mean 3.13 Å and 6 B at a mean 3.85 Å", "Voronoi_volume_A3": 13.8}, "guest_to_neighbours_A": {"Cu": [2.17, 2.3, 2.36, 2.37, 2.39, 2.43, 2.59, 2.62, 2.66]}, "guest_Voronoi_volume_A3": 12.1, "largest_move_of_the_host_but_for_the_pushed_atom_A": 0.35, "guest_Bader_charge_e": -0.55, "guest_Hirshfeld_moment_muB": 0.0, "segregation_energy_eV": 0.37}}], "lowest_form": {"segregation_energy_eV": {"r²SCAN+rVV10": -1.03, "rev-vdW-DF2": -0.84, "RPBE+D4": -0.91}, "agreement": "The methods agree on the sign. In r²SCAN+rVV10, rev-vdW-DF2 and RPBE+D4 the interface binds the guest. They span 0.19 eV, or 18% of the largest."}, "cohesion": {"method": "The cell is parted between its two materials by 13 Å of vacuum, with a dipole correction, and relaxed. The change in the work of separation is the guest's energy on the faces less that in its lowest form at the interface (Rice and Wang's measure), so a positive one strengthens it and a negative one embrittles it. This is ideal brittle parting, with no plasticity, and it matters only as far as the guest gathers there. r²SCAN+rVV10 relaxed 5 of the potential's forms on the faces. The two materials stay joined at the cell's second interface.", "lab_check": "This sort missed its lab check, of the sign of a guest's effect on adhesion. With the guest in the lowest form that counted on either face, r²SCAN (in some cases r²SCAN+rVV10) had the right sign in 12 of 13 cases where it lowers a measured adhesion, and in 6 of 11 where it raises one (3 of 11 before we found values on oxides' faces unsound, and stopped counting them). With the guest kept on the wire's face those were 9 of 13 and 9 of 11. Most of the measurements are loose, and a bare face can be far more reactive than a real one.", "with_the_guest_on_the_face_of_the_wire": {"form": "in place of Cu, in the outermost plane of the face of Cu", "r²SCAN+rVV10": {"site_without_the_guest": {"neighbours": "9 Cu at a mean 2.51 Å"}, "guest_to_neighbours_A": {"Cu": [2.49, 2.49, 2.5, 2.5, 2.5, 2.5, 2.52, 2.53, 2.53]}, "largest_move_of_the_host_A": 0.07, "guest_Bader_charge_e": -0.6, "guest_Hirshfeld_moment_muB": 0.0, "change_in_work_function_eV": -0.09, "segregation_energy_eV": -1.04}, "rev-vdW-DF2": {"guest_Hirshfeld_moment_muB": 0.0}, "RPBE+D4": {"guest_Hirshfeld_moment_muB": 0.0}, "change_in_work_of_separation_eV_per_guest": {"r²SCAN+rVV10": -0.01, "rev-vdW-DF2": 0.03, "RPBE+D4": -0.02}, "at_this_coverage": {"r²SCAN+rVV10": {"J_m2": 0.0, "percent_of_the_clean_work": -0.5}}, "agreement": "In r²SCAN+rVV10, rev-vdW-DF2 and RPBE+D4 the value is within 0.05 eV of zero."}, "with_the_guest_on_the_face_of_the_other_material": {"form": "added, 3.3 Å beyond the outermost plane of the face of BN", "r²SCAN+rVV10": {"guest_to_neighbours_A": {"B": [3.35, 4.13, 4.15, 4.16], "N": [3.61, 3.65, 3.67, 4.37, 4.41, 4.48]}, "largest_move_of_the_host_A": 0.02, "guest_Bader_charge_e": 0.0, "guest_Hirshfeld_moment_muB": 2.87, "change_in_work_function_eV": 0.09, "segregation_energy_eV": 3.42}, "rev-vdW-DF2": {"guest_Hirshfeld_moment_muB": 2.85}, "RPBE+D4": {"guest_Hirshfeld_moment_muB": 2.85}, "change_in_work_of_separation_eV_per_guest": {"r²SCAN+rVV10": 4.45, "rev-vdW-DF2": 4.27, "RPBE+D4": 4.96}, "at_this_coverage": {"r²SCAN+rVV10": {"J_m2": 1.08, "percent_of_the_clean_work": 204.3}}, "agreement": "The methods agree on the sign. In r²SCAN+rVV10, rev-vdW-DF2 and RPBE+D4 it raises the work of this parting, which isn't the easiest. They span 0.69 eV, or 14% of the largest."}}, "structure": {"about": "The lowest form at the interface, relaxed in r²SCAN+rVV10, in Å, from the guest outwards. The interface is normal to z.", "cell": [[7.552, 4.36, 0.0], [-7.552, 4.36, 0.0], [-1.259, 0.727, 21.776]], "atoms": "P 0.00 0.00 0.00; Cu -1.24 0.72 -2.02; Cu 0.00 -1.44 -2.02; Cu 1.25 0.72 -2.02; Cu -2.49 0.00 0.05; Cu -1.24 2.16 0.05; Cu 2.50 0.00 0.05; Cu 1.25 -2.16 0.05; Cu -1.25 -2.16 0.04; Cu 1.25 2.16 0.04; N 0.00 0.00 3.23; B -1.25 0.72 3.18; B 1.26 0.72 3.18; B 0.00 -1.45 3.18; Cu -2.53 -1.46 -2.02; Cu 0.01 2.92 -2.02; Cu 2.53 -1.46 -2.02; N -1.26 2.18 3.15; N -2.51 0.00 3.15; N 1.26 2.18 3.15; N 2.52 0.00 3.15; N -1.26 -2.18 3.15; N 1.26 -2.18 3.15; B 0.00 2.90 3.14; B -2.51 -1.46 3.14; B 2.52 -1.46 3.14; Cu -3.76 0.72 -1.99; Cu -1.26 -3.62 -1.99; Cu 1.27 -3.62 -1.99; Cu 2.51 2.90 -1.99; Cu 3.77 0.71 -1.99; Cu -1.26 -0.73 -4.08; Cu 0.01 1.45 -4.08; Cu 1.27 -0.73 -4.08; Cu -3.77 -2.18 0.02; Cu 0.00 4.36 0.02; Cu -3.78 2.18 0.02; B -2.51 2.90 3.13; B -3.77 0.72 3.13; B 2.52 2.90 3.14; B 3.78 0.72 3.14; Cu -2.51 1.45 -4.05; Cu 0.01 -2.91 -4.05; Cu 2.52 1.45 -4.05; Cu -5.03 0.00 0.04; Cu 5.04 0.00 0.04; N -3.77 2.18 3.14; N 0.00 4.36 3.14; N 3.78 2.18 3.14; Cu -3.77 -0.73 -4.05; Cu 2.53 -2.91 -4.05; Cu 3.79 -0.73 -4.05; Cu 5.05 -1.46 -1.99; N -5.03 0.00 3.14; N 5.04 0.00 3.14; Cu 0.01 0.00 -6.13; B 0.01 -0.01 6.41; N -1.25 0.72 6.40; N 0.01 -1.46 6.40; N 1.27 0.72 6.40; Cu -2.52 0.00 -6.12; Cu -1.26 2.18 -6.12; Cu -1.25 -2.19 -6.12; Cu 1.27 2.18 -6.12; Cu 1.26 -2.19 -6.12; Cu 2.53 0.00 -6.12; Cu 5.04 1.45 -4.05; B -2.50 -0.01 6.41; B -1.25 2.17 6.41; B -1.25 -2.19 6.41; B 1.27 2.17 6.41; B 1.27 -2.19 6.41; B 2.53 -0.01 6.41; N -2.50 -1.46 6.40; N 0.01 2.90 6.40; N 2.53 -1.46 6.40; B -6.29 0.72 3.13; B 6.30 0.72 3.14; N -3.76 0.72 6.40; N -2.50 2.90 6.40; N -1.25 -3.64 6.40; N 3.79 0.72 6.40; Cu -3.77 -2.18 -6.11; Cu 0.01 -4.36 -6.11; Cu 3.78 -2.18 -6.11; Cu -6.29 -0.73 -4.05; Cu 6.30 -0.73 -4.05; B -3.76 2.17 6.41; B -3.76 -2.19 6.41; Cu -5.03 0.00 -6.11; Cu 5.04 0.00 -6.11; B -5.02 -0.01 6.41; B 5.05 -0.01 6.41; N -5.02 -1.46 6.40; Cu -1.25 0.73 -8.17; Cu 0.01 -1.46 -8.17; Cu 1.27 0.72 -8.17; Cu -2.51 -1.46 -8.17; Cu 0.01 2.90 -8.17; Cu 2.53 -1.46 -8.17; N -6.28 0.72 6.40; Cu -3.77 0.73 -8.17; Cu 1.27 -3.64 -8.17; Cu 3.79 0.73 -8.17; Cu -1.25 0.72 9.52; Cu 0.01 -1.46 9.52; Cu 1.27 0.72 9.52; Cu -5.02 -1.46 -8.17; Cu 5.04 -1.45 -8.17; B -7.54 -0.01 6.41; Cu -2.50 -1.46 9.52; Cu 0.01 2.90 9.52; Cu 2.53 -1.46 9.52; Cu -3.76 0.72 9.52; Cu -2.50 2.90 9.52; Cu -1.25 -3.64 9.52; Cu 3.79 0.72 9.52; Cu -1.25 -0.73 -10.22; Cu 0.01 1.45 -10.22; Cu 1.27 -0.73 -10.22; Cu 6.30 0.72 -8.17; Cu -2.51 1.45 -10.22; Cu 0.01 -2.91 -10.22; Cu 2.53 1.45 -10.22; Cu -5.02 -1.46 9.52; Cu -3.76 -0.73 -10.22; Cu -2.50 -2.91 -10.22; Cu 2.53 -2.91 -10.22; Cu 3.79 -0.73 -10.22; Cu -6.28 0.72 9.52; Cu -6.28 -0.73 -10.22; Cu 6.31 -0.73 -10.22"}, "run_times": ["r²SCAN+rVV10 stresses of the perfect crystal, for its lattice, in the DFT code (1 atoms): 5 s on 16 vCPUs (AMD EPYC).", "relaxations with the learned potential PET-MAD, which propose the guest's sites, 3 runs (108 to 132 atoms): 185 to 369 s each on 16 vCPUs (AMD EPYC).", "r²SCAN+rVV10 relaxation, 15 runs (108 to 133 atoms): 99 to 704 s each on 8 vCPUs (AMD EPYC, Intel Xeon).", "r²SCAN+rVV10 single point, with a search for lower electronic states, in the DFT code, 7 runs (108 to 133 atoms): 573 to 2,179 s each on 16 vCPUs (Intel Xeon, Intel Xeon 6975P-C, Intel Xeon Platinum 8488C).", "rev-vdW-DF2 stresses of the perfect crystal, for its lattice, in the DFT code (1 atoms): 6 s on 16 vCPUs (AMD EPYC).", "rev-vdW-DF2 single point, with a search for lower electronic states, in the DFT code, 3 runs (108 to 132 atoms): 297 to 523 s each on 16 vCPUs (AMD EPYC, Intel Xeon).", "RPBE+D4 stresses of the perfect crystal, for its lattice, in the DFT code (1 atoms): 6 s on 16 vCPUs (AMD EPYC).", "RPBE+D4 single point, with a search for lower electronic states, in the DFT code, 3 runs (108 to 132 atoms): 294 to 424 s each on 16 vCPUs (AMD EPYC, Intel Xeon).", "rev-vdW-DF2 single point, with a search for lower electronic states, in the DFT code, 4 runs (132 to 133 atoms): 23 to 46 s each on one H100.", "RPBE+D4 single point, with a search for lower electronic states, in the DFT code, 4 runs (132 to 133 atoms): 21 to 74 s each on one H100.", "r²SCAN+rVV10 relaxation (133 atoms): 39 s on one H100.", "r²SCAN+rVV10 single point, with a search for lower electronic states, in the DFT code, 2 runs (132 to 133 atoms): 59 to 70 s each on one H100."]}